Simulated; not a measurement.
{"formula": "BaInBi3", "space_group": "Pmn2_1", "property": "electric field gradients and quadrupole couplings", "method": {"name": "r²SCAN+rVV10", "program": "dft", "known_error": "In our tests on 74 crystals, 83 quadrupole couplings of various elements lay typically 10% from the measured ones, and within 25% four times in five, though small ones can be far off."}, "notes": ["The gradients are for atoms at rest. Vzz is the tensor's principal value of largest size. A coupling is the size of eQVzz/h, for the isotope's tabulated quadrupole moment Q (Stone, IAEA, INDC(NDS)-0833, 2021, and for Bi arXiv:2503.19488). A site's number counts its element's sites in the structure's order. The gradients are calculated with harder PAW data than usual, which can change the gradients at elements other than Bi by about a tenth.", "Spin–orbit coupling is left out, which can move the gradients at and beside In and Bi. In our tests it moved some heavy elements' by next to nothing, and Bi's in Bi₂Se₃ by over half."], "caution": "Some of these results are doubtful; see the notes after them.", "structure": {"cell": {"a": 7.193, "b": 6.814, "c": 7.259}, "sites": [["Ba", "2a", 0, 0.188, 0], ["In", "2a", 0, 0.6399, 0.2816], ["Bi", "2a", 0, 0.9392, 0.5757], ["Bi", "4b", 0.2293, 0.6868, 0.919]], "relaxed_in": "r²SCAN+rVV10", "starting_structure": "a calculated one from the Alexandria database"}, "values": {"sites": {"Ba": {"Vzz_1e21_V_per_m2": 5.0, "asymmetry": 0.23, "isotope": "137Ba", "quadrupole_coupling_size_MHz": 28.5, "highest_NQR_line_MHz": 14.4}, "In": {"Vzz_1e21_V_per_m2": -4.32, "asymmetry": 0.42, "isotope": "115In", "quadrupole_coupling_size_MHz": 80.6, "highest_NQR_line_MHz": 13.2}, "Bi1": {"Vzz_1e21_V_per_m2": 68.6, "asymmetry": 0.03, "Vzz_axis": "at 88° to its shortest bond (to In)", "isotope": "209Bi", "quadrupole_coupling_size_MHz": 700, "highest_NQR_line_MHz": 117}, "Bi2": {"Vzz_1e21_V_per_m2": 32.5, "asymmetry": 0.76, "Vzz_axis": "at 55° to its shortest bond (to In)", "isotope": "209Bi", "quadrupole_coupling_size_MHz": 332, "highest_NQR_line_MHz": 52.7}}}, "ground_state": {"method": "r²SCAN+rVV10", "program": "dft", "energy_above_hull_meV_per_atom": 118, "magnetic_order": "none"}, "notes_on_the_results": {"notes": ["By Löwdin's projections, Bi1's p orbital along the axis of Vzz holds 0.90 electrons, and the two across it 1.16 each on average; Bi2's p orbital along the axis of Vzz holds 0.99 electrons, and the two across it 1.13 each on average. These counts move charge from anions to cations, so they compare only between sites with like neighbours, and to about 0.03 electron. In our tests such counts followed large changes of a gradient, but not always those of about 10%.", "At Ba and In, a coarser mesh of k-points may change the gradient by up to a quarter, or by 0.04 × 10²¹ V/m² where it is small.", "The remaining notes are on the crystal's structure and ground state.", "The crystal's relaxation moved far from the starting structure."]}, "run_times": {"this_property": ["r²SCAN+rVV10 single point with electric field gradients, 2 runs (10 atoms, 800 eV cutoff): 2.4 min (560 k-points) and 3.1 min (1,134 k-points) on 16 vCPUs (Intel Xeon).", "r²SCAN+rVV10 single point (10 atoms, 250 k-points): 40 s on 16 vCPUs (Intel Xeon).", "Together these used 99 vCPU-minutes."]}}